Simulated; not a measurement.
{"step": "cyclo[C(CHC)CHCHCHCH]* → CHCHCHC(CH)CHC*", "covered_by": "I*, 3 in the cell, or 3.0 a nm²", "face": "Rh(111)", "about": "Part of a network of reactions for the thermal atomic layer deposition of Rh on itself. The slab was cut from the crystal at rev-vdW-DF2's lattice (a = 3.811 Å), and is 6.6 Å thick, with its lowest 50% of atoms held. In rev-vdW-DF2's tests of this slab with Cl, CO and an adatom, a finer k-mesh than the energies' moved an energy of adsorption by up to 0.01 eV (0.6%), a wider cell (where the site was the same) by 0.04 eV (2.1%), and more held layers by 0.06 eV (3.0%), where the percentages are of those energies' mean size. The clean slab has no moment in rev-vdW-DF2, but r²SCAN+rVV10 has a magnetic state that is 3 meV an atom lower, which isn't used.", "method": "Plane-wave PAW DFT in our DFT code. rev-vdW-DF2 made the structures and vibrations, from starts that learned potentials proposed, and r²SCAN+rVV10, optB88-vdW and RPBE are single points on those structures. optB88-vdW is close kin to rev-vdW-DF2, so their agreement shows little. RPBE has no dispersion, so it binds large fragments too weakly, to the slab and to each other. A star marks what is adsorbed. Energies are electronic, with no zero-point energy unless they say so. PET-MAD ran with D3 dispersion. The slab is Rh64, with its lowest 32 atoms held, in a cell of 1.01 nm² by 22.5 Å, with a dipole correction. Its k-mesh is 2×2 shifted for structures and 3×3 shifted for energies, which are extrapolated from a Gaussian smearing of 0.2 eV. Each energy had a search for lower electronic states. rev-vdW-DF2's also tested for a magnet, and the other methods have spin only where it found one. In a bond or a structure the slab's atoms are marked (s) and the layer's (l), and z is from the slab's highest atom under the layer alone. Atoms count as bonded within 1.22 times the sum of their covalent radii plus 0.1 Å, and hollows of different stacking aren't told apart. Wavenumbers are with the slab held still, so by the reduced mass the stretch of a bond to one of its atoms is too low, by up to about half where that atom is much the lighter. The layer is held still too, so the stretch of a heavy atom's bond to one of its light atoms can be several times too low. The layer's copies are spectators, and whatever the equation names is added to them. Every structure has that same count, which stay whole on the slab but are arranged anew, and its energy is taken against the layer alone, as its own search arranged it, which needn't be the lowest way. What is added can squeeze the spectators into the rest of a small cell, which can cost more than on a wide face at this coverage. Only a metal atom that is added, bare or in a complex, may bond to spectators, and not if one of its ligands is their like. Any other bond to one counts as another species, and so as another step. Whether such a layer would form, or last at a process's temperature, isn't tested here. Each reactant and product is at its lowest found, in a cell of its own with the whole layer.", "the_layer_alone_in_rev-vdW-DF2": {"copies_by_their_bonds": {"I to 3 Rh": 3}}, "search": "The learned potential PET-MAD began 18 scans and 40 guesses with the bonds half made, tried tops in 64 further arrangements of the spectators, and refined the lowest. DFT tried 1 of its lowest paths, and a lower one may exist. Moves between sites, of the spectators too, are taken to be faster than the step.", "known_errors": ["Against 15 barriers of small molecules on Ru, Rh, Ir and NiAl, derived from measurements (three are those of functionals that match molecular beams, one of them RPBE), the mean absolute error was 0.41 eV (46% of the mean size) in rev-vdW-DF2, 0.50 (55%) in r²SCAN+rVV10, 0.35 (39%) in optB88-vdW and 0.16 (18%) in RPBE. On average rev-vdW-DF2 put the 7 from the gas 0.56 eV (77%) too low, the 5 splittings on the surface 0.29 eV (31%) too low and the 3 recombinations 0.28 eV (22%) too high. In rev-vdW-DF2, 29 differences between them of over 0.2 eV (0.87 on average) were 58% off, and 86% had the right sign. So rev-vdW-DF2 missed our pass mark (0.2 eV and 25%, with differences under 50% off and 85% right in sign). RPBE met it. Trends between faces are barely tested. No measured case had a halogen, a precursor or a large ligand, or was on Mo or a silicide.", "That check is of clean faces. Among spectators only two values were checked, water's binding among O on Ru and CO's barrier to burning among O on Rh (with 0.44 of a layer, against the measured 0.5), and the mean absolute error was 0.18 eV (20% of the mean size) in rev-vdW-DF2, 0.33 (37%) in r²SCAN+rVV10, 0.18 (21%) in optB88-vdW and 0.27 (30%) in RPBE. These are too few for a pass.", "A lower arrangement may exist. A fragment that is no step's reactant has seldom had such a start.", "Of 161 random states and tops on covered faces, a search twice as long from another seed found one lower by over 0.1 eV for 29 (18%), by 1.12 eV at most, and only a higher one for 25. It found one for 1 of the 2 that had none.", "In 14 random cases with no spin in the narrower cells, VASP's r²SCAN+rVV10 gave the saddles' heights over their two ends within 0.008 eV of this program's on average (1.0% of their mean size), and 0.04 eV at worst."], "outcome": "The top is a saddle that was converged on DFT's forces, with a negative curvature along its mode. DFT relaxations from its two sides gave the structures before and after it. Those could stop at 0.05 eV/Å, so either may be a shelf and no true minimum.", "top_above_the_reactants_eV": {"covered": {"rev-vdW-DF2": 1.3, "r²SCAN+rVV10": 1.33, "optB88-vdW": 1.39, "RPBE": 1.38, "range": "0.09 eV, 7% of their mean size (0.09 eV without RPBE)"}, "clean": {"rev-vdW-DF2": 1.17, "r²SCAN+rVV10": 1.19, "optB88-vdW": 1.26, "RPBE": 1.26}}, "top_above_the_products_eV": {"covered": {"rev-vdW-DF2": 0.41, "r²SCAN+rVV10": 0.45, "optB88-vdW": 0.44, "RPBE": 0.43, "range": "0.04 eV, 9% of their mean size (0.04 eV without RPBE)"}, "clean": {"rev-vdW-DF2": 0.62, "r²SCAN+rVV10": 0.68, "optB88-vdW": 0.6, "RPBE": 0.59}}, "reaction_energy_eV": {"covered": {"rev-vdW-DF2": 0.89, "r²SCAN+rVV10": 0.88, "optB88-vdW": 0.95, "RPBE": 0.95, "range": "0.07 eV, 8% of their mean size (0.07 eV without RPBE)", "signs": "agree"}, "clean": {"rev-vdW-DF2": 0.55, "r²SCAN+rVV10": 0.51, "optB88-vdW": 0.66, "RPBE": 0.67}}, "rise_of_the_top_from_the_clean_face_eV": {"rev-vdW-DF2": 0.57, "r²SCAN+rVV10": 0.61, "optB88-vdW": 0.55, "RPBE": 0.81, "range": "0.26 eV, 41% of their mean size (0.06 eV without RPBE)", "signs": "agree"}, "rates": {"about": "By transition-state theory, at kT/h over the highest in free energy of the top and the two sides, with no tunnelling, diffusion or count of equivalent paths. Where two fragments meet, a constant is per site, and is to be multiplied by both coverages. The adsorbate's atoms vibrate harmonically on a rigid slab, with imaginary modes and those under 50 cm⁻¹ raised to that, which understates the entropy of what is loosely bound. They leave out the layer's own vibrations and the entropy of its arrangements.", "°C": [200, 300, 400], "forward": {"rev-vdW-DF2_zero_point_change_to_the_top_eV": -0.07, "rev-vdW-DF2_prefactor_over_the_top_at_300_°C_per_s": "5.6e+12", "log10_rate_constant_per_s": {"rev-vdW-DF2": [-0.4, 2.0, 3.6], "r²SCAN+rVV10": [-0.7, 1.7, 3.4], "optB88-vdW": [-1.3, 1.2, 3.0], "RPBE": [-1.2, 1.3, 3.0], "range": [0.9, 0.8, 0.6], "range_without_RPBE": [0.9, 0.8, 0.6]}}, "backward": {"rev-vdW-DF2_zero_point_change_to_the_top_eV": -0.02, "rev-vdW-DF2_prefactor_over_the_top_at_300_°C_per_s": "9.1e+12", "log10_rate_constant_per_s": {"rev-vdW-DF2": [8.8, 9.5, 10.1], "r²SCAN+rVV10": [8.4, 9.2, 9.8], "optB88-vdW": [8.5, 9.3, 9.9], "RPBE": [8.6, 9.4, 10.0], "range": [0.4, 0.3, 0.3], "range_without_RPBE": [0.4, 0.3, 0.3]}}}, "in_rev-vdW-DF2": {"apart": {"cyclo[C(CHC)CHCHCHCH]*": "C to 3 Rh; C to 1 Rh (×6)", "CHCHCHC(CH)CHC*": "C to 3 Rh; C to 1 Rh (×4); C to 2 Rh (×2)"}, "along_the_path": {"before": {"eV_against_the_top_on_the_structures_mesh": -1.15, "parting_C9–C11_Å": 1.43, "bonded": "C to 3 Rh; C to 1 Rh (×6)"}, "top": {"eV_against_the_top_on_the_structures_mesh": 0.0, "parting_C9–C11_Å": 2.0, "bonded": "C to 3 Rh; C to 1 Rh (×4); C to 2 Rh (×2)"}, "after": {"eV_against_the_top_on_the_structures_mesh": -0.41, "parting_C9–C11_Å": 2.63, "bonded": "C to 3 Rh; C to 1 Rh (×4); C to 2 Rh (×2)"}}, "at_the_top": {"bonds_to_the_slab_Å": {"C1–Rh(s)": [1.95, 1.97, 2.0], "C2–Rh(s)": [2.27], "C4–Rh(s)": [2.17], "C5–Rh(s)": [2.19], "C7–Rh(s)": [2.18], "C9–Rh(s)": [2.06, 2.24], "C11–Rh(s)": [2.08, 2.19]}, "own_bonds_Å": {"C1–C2": 1.42, "C2–C4": 1.48, "C4–C5": 1.43, "C5–C7": 1.46, "C7–C9": 1.44, "C4–C11": 1.49}, "bader_charge_e": -0.65, "bader_charges_e": {"C1": -0.32, "C2": -0.06, "C4": -0.05, "C5": -0.07, "C7": -0.06, "C9": -0.2, "C11": -0.19}, "work_function_eV": {"the_layer_alone": 4.59, "with_it": 4.2}, "wavenumbers_cm-1": "450i 167 216 242 331 368 420 450 487 522 544 551 594 633 699 751 773 785 828 861 871 966 1052 1065 1110 1145 1170 1228 1306 1328 1384 2977 3024 3044 3054 3077", "to_the_nearest_spectators_Å": ["H10–I(l) 2.96", "H12–I(l) 3.15", "H3–I(l) 3.21"], "structure_Å": "C1 0.00 0.00 1.23; C2 -0.55 -0.99 2.08; H3 -1.30 -0.83 2.85; C4 0.25 -2.25 1.99; C5 -0.22 -3.59 2.13; H6 -1.22 -3.83 2.52; C7 0.87 -4.56 2.16; H8 0.80 -5.42 2.84; C9 2.15 -4.03 1.80; H10 3.03 -4.33 2.38; C11 1.70 -2.08 1.71; H12 2.31 -1.58 2.47; Rh(s) -1.43 -0.70 0.01; Rh(s) 1.40 -0.70 0.03; Rh(s) -0.06 1.64 0.18; Rh(s) -0.15 -3.04 0.01; Rh(s) 1.31 -5.32 0.17; Rh(s) 2.65 -2.99 0.10; I(l) 5.46 -6.01 2.27; I(l) 4.02 1.05 2.18; I(l) -4.14 -2.18 2.21"}}, "run_times": ["a search for a fragment's layers with the learned potential PET-MAD (74 atoms): 710 s on 16 vCPUs (AMD EPYC).", "anneals by molecular dynamics, and relaxations with a learned potential, and not DFT (67 atoms): 91 s on one shared H100.", "relaxations with a learned potential, and not DFT (67 atoms): 1 s on one shared H100.", "rev-vdW-DF2 relaxation of a slab in our DFT code, 5 runs (67 atoms): 32 to 102 s each on 16 vCPUs (AMD EPYC, Intel Xeon).", "rev-vdW-DF2 single point on a slab in our DFT code, with a search for lower electronic states, 3 runs (67 to 79 atoms): 73 to 1,257 s each on 16 vCPUs (AMD EPYC, Intel Xeon).", "a search for a fragment's poses with the learned potential PET-MAD (76 atoms): 863 s on 16 vCPUs (Intel Xeon).", "a search for a step's saddles with the learned potential PET-MAD, 2 runs (76 to 79 atoms): 499 to 545 s each on 16 vCPUs (AMD EPYC).", "a search for a fragment's poses among spectators with the learned potential PET-MAD (79 atoms): 355 s on 16 vCPUs (AMD EPYC).", "rev-vdW-DF2 search for a saddle and its ends in our DFT code, with the learned potential PET-MAD choosing the steps (79 atoms): 657 s on 16 vCPUs (Intel Xeon).", "r²SCAN+rVV10 single point on a slab in our DFT code, with a search for lower electronic states, 2 runs (67 to 79 atoms): 119 to 321 s each on 16 vCPUs (AMD EPYC, Intel Xeon).", "optB88-vdW single point on a slab in our DFT code, with a search for lower electronic states, 2 runs (67 to 79 atoms): 34 to 94 s each on 16 vCPUs (AMD EPYC, Intel Xeon).", "RPBE single point on a slab in our DFT code, with a search for lower electronic states, 2 runs (67 to 79 atoms): 30 s each on 16 vCPUs (AMD EPYC).", "rev-vdW-DF2 force constants of an adsorbate by finite differences in our DFT code, 2 runs (79 atoms): 520 to 811 s each on 16 vCPUs (AMD EPYC, Intel Xeon)."]}